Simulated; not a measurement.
{"material": "amorphous SiO₂/largely crystalline HfO₂ with an oxide layer of 75% Mg and 25% Ba", "family": "dipole layers between amorphous silica and largely crystalline hafnia", "design": {"dopant": "Mg", "codopant": "Ba", "share": 25}, "added_cations_1e14_per_cm2": {"Ba": 1.81, "Mg": 5.44}, "method": "Learned potentials made this structure. NEP89 quenched the two films, and PET-MAD relaxed them, and then, with every mass set to 25 u, melted the middle of the stack at 5000 K, held it at 3200 K for 4.5 ps, cooled it to 1400 K in 9 ps and then to 100 K, and relaxed it. r²SCAN at 500 eV (PAW, Γ point, dipole correction) then relaxed it for up to 12 steps, towards 0.12 eV/Å. Atoms tagged 0 stayed where the potentials put them, and those tagged 2 moved as one body. The undoped stacks' and crystalline oxides' values were calculated beforehand in the DFT code, with the same PAW files. A threshold shift is the vacuum step of a blank, which is the same stack with a layer of HfO₂, less this stack's.", "check_against_measurements": "This method missed its check: for six elements, differences between mean shifts were 0.32 V off, where 0.25 was allowed and predicting no change gives 0.44. That supports a large change's direction, and not its size. The other quantities are unchecked. No measured shift was compared for Ba.", "limits": "There is no silicon channel, gate metal or fixed charge, and the layer was put at the interface by hand. The potentials have no explicit long-range electrostatics. PET-MAD's energies favour large dipoles more than r²SCAN's do, so it probably exaggerates differences between layers. The slab's free faces can set its gap. The melt's height is fixed by an assumed volume for each oxide, which the added thickness mostly repeats.", "note": "This is one small glass. Its step scatters from glass to glass by 0.6 to 1.2 V, depending on the layer, so only the mean of many is a prediction. A state's shares are as the DFT code divides it among the atoms, and another division would give other shares.", "zero_of_the_shifts": "The blank only adds HfO₂ to HfO₂, which should shift nothing, yet its vacuum step lies 0.26 ± 0.05 V from that of the stack with no layer, for an unknown cause. So the zero of these shifts is unsure by about that much, and those from the blank were mostly more negative than the measured ones.", "threshold_shift_of_all_cells_V": {"mean": -0.705, "standard_error": 0.079, "cells": 128, "mean_from_the_stack_with_no_layer": -0.441}, "r2SCAN": {"vacuum_step_hafnia_less_silica_eV": -0.835, "slab_gap_eV": 4.497, "highest_filled_state_shares": {"Si": 0.0, "O": 0.95, "Hf": 0.05, "Mg": 0.0, "Ba": 0.0}, "lowest_empty_state_shares": {"Si": 0.07, "O": 0.6, "Hf": 0.2, "Mg": 0.08, "Ba": 0.05}, "threshold_shift_V": -0.558, "largest_force_left_eV_per_angstrom": 0.391, "dopants": {"Ba": {"effective_coordination_number": 6.2, "oxygen_bond_angstrom": 2.848, "share_of_its_oxygens_on_Si": 0.43, "share_of_its_oxygens_on_Hf": 0.57}, "Mg": {"effective_coordination_number": 4.31, "oxygen_bond_angstrom": 2.025, "share_of_its_oxygens_on_Si": 0.38, "share_of_its_oxygens_on_Hf": 0.67}}, "Si_O_Si_bridges": 44, "oxygens_on_one_Si": 8, "O_O_bonds": 0}, "structure_from_the_learned_potentials": {"cell_angstrom": [10.5, 10.5, 28.0], "elements": "Si O O O O O O O O O Si Si O Si O O O O O Si O O Si Si Si O O Si O O O O O Si Si Si Si O O O Si O Si O O Si O Si O O O O O O O Si Si O O Si O Si Si O O Si O O O O O Si Hf Hf O Hf Hf O O O Hf O Hf O O O O O O O O O O O Hf Hf O O O O O O O O O O O Hf O O O Hf O Hf Hf O Hf O O Hf O Hf Hf O O Hf O O Hf O O Hf Hf O Hf O O O Hf O Hf O O Hf O Mg O O Mg Mg Mg Mg Ba O O Ba O Mg O O", "tags": "0100100000001111101000011001101000111101010101101010101100100110000111101112121222122222222111221122211212211212121112121222111221112121111212211111111111111111", "positions_angstrom": [[1.001, 0.464, 6.132], [1.138, 9.169, 9.554], [0.733, 9.462, 5.505], [10.414, 1.648, 5.791], [3.987, 9.515, 9.645], [9.079, 9.995, 8.469], [3.467, 5.588, 7.344], [7.79, 6.24, 5.144], [2.524, 7.428, 5.519], [0.857, 7.606, 7.457], [3.625, 1.691, 6.596], [9.263, 5.832, 5.727], [6.22, 8.347, 14.375], [2.75, 9.982, 13.184], [5.622, 2.378, 12.938], [6.437, 4.496, 11.767], [7.66, 6.811, 11.37], [1.061, 4.887, 7.694], [9.151, 1.783, 12.458], [0.24, 6.236, 8.087], [2.949, 3.075, 7.082], [9.174, 3.035, 7.824], [0.988, 7.881, 5.854], [7.754, 5.181, 11.174], [2.015, 3.702, 10.925], [4.939, 6.402, 5.196], [7.831, 2.153, 5.766], [9.695, 2.048, 10.964], [0.211, 6.312, 9.704], [4.55, 7.909, 7.276], [4.856, 1.334, 10.452], [6.599, 3.22, 7.824], [0.977, 0.293, 7.738], [2.572, 4.368, 7.957], [5.014, 7.865, 13.466], [0.109, 10.286, 9.0], [1.164, 6.552, 11.021], [7.381, 9.116, 10.36], [10.41, 6.859, 5.134], [1.413, 10.348, 13.955], [3.802, 6.824, 6.311], [8.344, 2.414, 10.078], [9.294, 2.764, 6.2], [7.889, 4.824, 9.568], [5.089, 1.95, 5.928], [6.506, 7.808, 10.84], [2.725, 3.996, 9.503], [7.906, 3.385, 8.801], [0.57, 2.969, 10.84], [3.947, 0.714, 7.829], [3.742, 0.74, 12.904], [9.305, 6.053, 7.351], [10.307, 0.638, 10.357], [6.349, 5.993, 7.306], [1.74, 5.132, 11.65], [4.423, 1.861, 11.957], [7.565, 9.588, 8.8], [6.233, 4.165, 5.369], [2.535, 7.29, 10.469], [6.339, 5.727, 5.699], [6.504, 0.295, 8.574], [4.859, 0.348, 9.125], [2.59, 8.901, 10.254], [2.498, 0.951, 5.684], [7.126, 8.416, 7.781], [6.422, 2.822, 6.237], [9.533, 4.225, 5.474], [8.924, 4.641, 12.165], [5.721, 7.155, 9.59], [3.166, 2.927, 11.777], [5.383, 8.204, 11.903], [5.906, 7.376, 8.011], [1.686, 2.824, 18.71], [8.99, 3.223, 18.72], [6.825, 4.119, 14.745], [8.888, 6.986, 22.437], [5.341, 8.042, 18.491], [1.884, 8.241, 20.853], [2.47, 6.349, 16.161], [1.887, 0.266, 21.047], [3.637, 9.653, 21.336], [5.386, 8.241, 20.855], [7.682, 5.587, 16.242], [0.14, 5.837, 22.86], [3.637, 3.03, 22.808], [8.887, 5.514, 21.051], [0.137, 8.276, 22.809], [5.385, 2.99, 20.851], [7.133, 3.029, 22.807], [7.136, 8.279, 22.812], [3.638, 0.59, 22.861], [2.019, 9.429, 17.268], [5.055, 3.65, 16.958], [0.279, 7.072, 17.906], [3.637, 4.402, 21.336], [0.137, 9.651, 21.339], [9.142, 6.298, 15.151], [3.77, 8.918, 13.916], [0.138, 3.028, 22.806], [7.136, 0.589, 22.866], [1.887, 2.991, 20.851], [7.119, 9.224, 19.04], [8.092, 1.864, 17.596], [3.638, 5.839, 22.864], [3.694, 4.271, 19.152], [8.886, 8.241, 20.855], [5.389, 0.265, 21.047], [7.221, 0.212, 17.231], [9.165, 4.46, 17.001], [5.386, 5.516, 21.048], [3.541, 6.914, 18.687], [7.136, 9.652, 21.341], [1.785, 1.415, 17.163], [1.888, 6.986, 22.435], [5.281, 2.868, 18.823], [0.901, 4.966, 14.539], [5.36, 2.58, 15.26], [8.886, 0.265, 21.052], [3.449, 1.762, 19.013], [5.388, 1.736, 22.435], [7.923, 6.874, 17.754], [8.887, 1.737, 22.436], [5.386, 6.986, 22.437], [7.135, 5.84, 22.861], [3.745, 9.388, 19.188], [3.544, 0.324, 17.587], [4.056, 1.047, 15.688], [0.138, 0.589, 22.862], [1.888, 1.738, 22.435], [0.186, 4.284, 19.271], [0.214, 9.337, 19.266], [1.885, 8.129, 18.689], [7.135, 4.402, 21.336], [10.446, 1.787, 18.824], [0.138, 4.402, 21.336], [5.24, 9.324, 16.998], [7.072, 3.94, 19.203], [1.798, 4.139, 17.138], [9.002, 8.257, 18.61], [1.89, 5.516, 21.045], [0.495, 5.558, 16.457], [3.633, 8.28, 22.807], [8.886, 2.991, 20.853], [3.769, 5.374, 17.377], [5.519, 6.368, 17.154], [2.791, 5.559, 14.35], [0.316, 7.188, 12.23], [9.05, 9.692, 17.197], [10.009, 5.717, 13.392], [5.249, 9.926, 15.106], [5.346, 4.682, 13.329], [0.302, 0.167, 17.734], [1.732, 2.337, 14.82], [2.322, 9.505, 11.716], [6.658, 0.848, 15.394], [9.722, 9.536, 12.923], [3.919, 3.854, 14.513], [7.628, 3.12, 12.893], [4.417, 6.376, 13.557], [5.603, 1.07, 18.104]]}, "structure_after_r2SCAN": {"cell_angstrom": [10.5, 10.5, 28.0], "elements": "Si O O O O O O O O O Si Si O Si O O O O O Si O O Si Si Si O O Si O O O O O Si Si Si Si O O O Si O Si O O Si O Si O O O O O O O Si Si O O Si O Si Si O O Si O O O O O Si Hf Hf O Hf Hf O O O Hf O Hf O O O O O O O O O O O Hf Hf O O O O O O O O O O O Hf O O O Hf O Hf Hf O Hf O O Hf O Hf Hf O O Hf O O Hf O O Hf Hf O Hf O O O Hf O Hf O O Hf O Mg O O Mg Mg Mg Mg Ba O O Ba O Mg O O", "tags": "0100100000001111101000011001101000111101010101101010101100100110000111101112121222122222222111221122211212211212121112121222111221112121111212211111111111111111", "positions_angstrom": [[1.001, 0.464, 6.132], [1.162, 9.161, 9.541], [0.733, 9.462, 5.505], [10.414, 1.648, 5.791], [3.983, 9.506, 9.623], [9.079, 9.995, 8.469], [3.467, 5.588, 7.344], [7.79, 6.24, 5.144], [2.524, 7.428, 5.519], [0.857, 7.606, 7.457], [3.625, 1.691, 6.596], [9.263, 5.832, 5.727], [6.406, 8.198, 13.983], [2.77, 9.859, 13.168], [5.548, 2.32, 12.928], [6.527, 4.422, 11.75], [7.618, 6.802, 11.373], [1.061, 4.887, 7.694], [9.247, 1.768, 12.44], [0.24, 6.236, 8.087], [2.949, 3.075, 7.082], [9.174, 3.035, 7.824], [0.988, 7.881, 5.854], [7.796, 5.189, 11.139], [2.025, 3.717, 10.906], [4.939, 6.402, 5.196], [7.831, 2.153, 5.766], [9.746, 2.016, 10.937], [0.164, 6.316, 9.701], [4.55, 7.909, 7.276], [4.836, 1.356, 10.407], [6.599, 3.22, 7.824], [0.977, 0.293, 7.738], [2.572, 4.368, 7.957], [5.044, 7.79, 13.273], [0.12, 10.263, 8.997], [1.15, 6.551, 11.001], [7.358, 9.102, 10.342], [10.41, 6.859, 5.134], [1.47, 10.217, 14.0], [3.802, 6.824, 6.311], [8.367, 2.424, 10.088], [9.294, 2.764, 6.2], [7.892, 4.836, 9.531], [5.089, 1.95, 5.928], [6.49, 7.79, 10.794], [2.76, 3.999, 9.498], [7.906, 3.385, 8.801], [0.614, 2.946, 10.793], [3.947, 0.714, 7.829], [3.616, 0.692, 12.745], [9.305, 6.053, 7.351], [10.345, 0.64, 10.315], [6.349, 5.993, 7.306], [1.712, 5.126, 11.636], [4.374, 1.831, 11.905], [7.565, 9.588, 8.8], [6.233, 4.165, 5.369], [2.521, 7.208, 10.341], [6.339, 5.727, 5.699], [6.504, 0.295, 8.574], [4.857, 0.331, 9.112], [2.605, 8.832, 10.226], [2.498, 0.951, 5.684], [7.126, 8.416, 7.781], [6.422, 2.822, 6.237], [9.533, 4.225, 5.474], [9.036, 4.673, 12.047], [5.733, 7.087, 9.561], [3.177, 2.975, 11.804], [5.256, 8.2, 11.717], [5.906, 7.376, 8.011], [2.211, 2.443, 18.34], [9.437, 2.916, 18.297], [7.142, 3.902, 14.493], [9.409, 6.717, 22.008], [5.991, 7.666, 18.048], [2.406, 7.971, 20.423], [2.68, 6.244, 16.332], [2.409, -0.004, 20.618], [4.158, 9.383, 20.907], [5.908, 7.971, 20.425], [7.806, 5.401, 15.971], [0.661, 5.567, 22.431], [4.158, 2.76, 22.378], [9.408, 5.244, 20.622], [0.658, 8.007, 22.38], [5.907, 2.72, 20.422], [7.654, 2.759, 22.378], [7.658, 8.009, 22.383], [4.16, 0.32, 22.432], [2.545, 9.073, 16.814], [5.783, 3.49, 16.685], [0.555, 6.765, 17.784], [4.159, 4.132, 20.907], [0.658, 9.382, 20.91], [8.871, 6.395, 14.79], [3.903, 8.877, 13.866], [0.659, 2.759, 22.376], [7.657, 0.32, 22.436], [2.409, 2.722, 20.422], [7.67, 9.176, 18.672], [8.62, 1.556, 17.148], [4.159, 5.569, 22.434], [4.206, 3.959, 18.725], [9.408, 7.971, 20.425], [5.91, -0.004, 20.618], [7.712, -0.102, 16.855], [9.431, 4.311, 16.701], [5.907, 5.246, 20.619], [4.242, 6.603, 18.318], [7.658, 9.382, 20.912], [2.297, 1.061, 16.824], [2.41, 6.716, 22.005], [5.771, 2.575, 18.456], [0.993, 4.965, 14.627], [5.86, 2.278, 15.075], [9.407, -0.005, 20.623], [3.981, 1.425, 18.662], [5.909, 1.467, 22.006], [7.971, 6.745, 17.714], [9.408, 1.467, 22.007], [5.908, 6.717, 22.008], [7.657, 5.57, 22.432], [4.208, 9.092, 18.775], [4.037, -0.009, 17.237], [4.483, 0.843, 15.335], [0.659, 0.32, 22.432], [2.41, 1.469, 22.005], [0.696, 4.056, 18.7], [0.723, 9.08, 18.819], [2.486, 7.736, 18.18], [7.657, 4.133, 20.907], [10.929, 1.504, 18.411], [0.659, 4.132, 20.906], [5.818, 9.062, 16.632], [7.575, 3.642, 18.815], [2.376, 3.742, 16.789], [9.471, 8.02, 18.259], [2.411, 5.247, 20.615], [0.875, 5.103, 16.679], [4.154, 8.01, 22.377], [9.408, 2.721, 20.423], [4.26, 5.008, 16.924], [5.901, 6.151, 16.461], [2.853, 5.633, 14.372], [0.359, 7.187, 12.245], [9.516, 9.343, 16.669], [10.086, 5.686, 13.396], [5.636, 9.773, 14.784], [5.446, 4.636, 13.338], [0.809, -0.171, 17.283], [2.07, 2.276, 14.58], [2.36, 9.28, 11.741], [7.142, 0.596, 14.967], [9.557, 9.29, 13.411], [4.178, 4.053, 14.784], [7.845, 3.145, 12.767], [4.422, 6.322, 13.408], [6.072, 0.899, 17.5]]}, "run_times": ["melt and quench of 2 cells with the learned potential PET-MAD, 64 runs (160 atoms): 1,922 to 4,741 s each on 4 vCPUs (AMD EPYC, Intel Xeon).", "r²SCAN relaxation, 128 runs (160 atoms): 96 to 1,049 s each on 16 vCPUs (AMD EPYC, Intel Xeon).", "HSE06 single point, 4 runs (160 atoms): 416 to 700 s each on 16 vCPUs (AMD EPYC, Intel Xeon)."]}